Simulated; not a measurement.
{"step": "CH3CH(CH3)OH* → CH3C(CH3)OH* + H*", "covered_by": "dmbd*, 2 in the cell, or 1.3 a nm²", "abbreviations": {"dmbd": "2,3-dimethylbutadiene, C6H10"}, "face": "Ru(0001)", "about": "Part of a network of reactions for the thermal atomic layer deposition of Ru on itself. The slab was cut from the crystal at rev-vdW-DF2's lattice (a = 2.711, c = 4.276 Å), and is 6.4 Å thick, with its lowest 50% of atoms held. In rev-vdW-DF2's tests of this slab with Cl, CO and an adatom, a finer k-mesh than the energies' moved an energy of adsorption by up to 0.01 eV (0.5%), a wider cell (where the site was the same) by 0.01 eV (0.6%), and more held layers by 0.07 eV (3.3%), where the percentages are of those energies' mean size.", "method": "Plane-wave PAW DFT in our DFT code. rev-vdW-DF2 made the structures and vibrations, from starts that learned potentials proposed, and r²SCAN+rVV10, optB88-vdW and RPBE are single points on those structures. optB88-vdW is close kin to rev-vdW-DF2, so their agreement shows little. RPBE has no dispersion, so it binds large fragments too weakly, to the slab and to each other. A star marks what is adsorbed. Energies are electronic, with no zero-point energy unless they say so. PET-MAD ran with D3 dispersion. The slab is Ru100, with its lowest 50 atoms held, in a cell of 1.59 nm² by 25 Å, with a dipole correction. Its k-mesh is 2×2 shifted for structures and 3×3 shifted for energies, which are extrapolated from a Gaussian smearing of 0.2 eV. Each energy had a search for lower electronic states. rev-vdW-DF2's also tested for a magnet, and the other methods have spin only where it found one. In a bond or a structure the slab's atoms are marked (s) and the layer's (l), and z is from the slab's highest atom under the layer alone. Atoms count as bonded within 1.22 times the sum of their covalent radii plus 0.1 Å, and hollows of different stacking aren't told apart. Wavenumbers are with the slab held still, so by the reduced mass the stretch of a bond to one of its atoms is too low, by up to about half where that atom is much the lighter. The layer is held still too, so the stretch of a heavy atom's bond to one of its light atoms can be several times too low. The layer's copies are spectators, and whatever the equation names is added to them. Every structure has that same count, which stay whole on the slab but are arranged anew, and its energy is taken against the layer alone, as its own search arranged it, which needn't be the lowest way. What is added can squeeze the spectators into the rest of a small cell, which can cost more than on a wide face at this coverage. Only a metal atom that is added, bare or in a complex, may bond to spectators, and not if one of its ligands is their like. Any other bond to one counts as another species, and so as another step. Whether such a layer would form, or last at a process's temperature, isn't tested here. Each reactant and product is at its lowest found, in a cell of its own with the whole layer.", "the_layer_alone_in_rev-vdW-DF2": {"copies_by_their_bonds": {"C to 1 Ru (×2); C to 2 Ru; C to 3 Ru; H to 1 Ru (×2)": 1, "C to 1 Ru (×3); C to 3 Ru": 1}}, "search": "The learned potential PET-MAD began 18 scans and 40 guesses with the bonds half made, tried tops in 112 further arrangements of the spectators, and refined the lowest. DFT tried 3 of its lowest paths, and a lower one may exist. Moves between sites, of the spectators too, are taken to be faster than the step.", "known_errors": ["Against 15 barriers of small molecules on Ru, Rh, Ir and NiAl, derived from measurements (three are those of functionals that match molecular beams, one of them RPBE), the mean absolute error was 0.41 eV (46% of the mean size) in rev-vdW-DF2, 0.50 (55%) in r²SCAN+rVV10, 0.35 (39%) in optB88-vdW and 0.16 (18%) in RPBE. On average rev-vdW-DF2 put the 7 from the gas 0.56 eV (77%) too low, the 5 splittings on the surface 0.29 eV (31%) too low and the 3 recombinations 0.28 eV (22%) too high. In rev-vdW-DF2, 29 differences between them of over 0.2 eV (0.87 on average) were 58% off, and 86% had the right sign. So rev-vdW-DF2 missed our pass mark (0.2 eV and 25%, with differences under 50% off and 85% right in sign). RPBE met it. Trends between faces are barely tested. No measured case had a halogen, a precursor or a large ligand, or was on Mo or a silicide.", "That check is of clean faces. Among spectators only two values were checked, water's binding among O on Ru and CO's barrier to burning among O on Rh (with 0.44 of a layer, against the measured 0.5), and the mean absolute error was 0.18 eV (20% of the mean size) in rev-vdW-DF2, 0.33 (37%) in r²SCAN+rVV10, 0.18 (21%) in optB88-vdW and 0.27 (30%) in RPBE. These are too few for a pass.", "A lower arrangement may exist. A fragment that is no step's reactant has seldom had such a start.", "Of 161 random states and tops on covered faces, a search twice as long from another seed found one lower by over 0.1 eV for 29 (18%), by 1.12 eV at most, and only a higher one for 25. It found one for 1 of the 2 that had none.", "In 14 random cases with no spin in the narrower cells, VASP's r²SCAN+rVV10 gave the saddles' heights over their two ends within 0.008 eV of this program's on average (1.0% of their mean size), and 0.04 eV at worst."], "outcome": "The top is a saddle that was converged on DFT's forces, with a negative curvature along its mode. DFT relaxations from its two sides gave the structures before and after it. Those could stop at 0.05 eV/Å, so either may be a shelf and no true minimum.", "top_above_the_reactants_eV": {"covered": {"rev-vdW-DF2": 0.84, "r²SCAN+rVV10": 0.77, "RPBE": 1.17}, "clean": {"rev-vdW-DF2": 0.81, "r²SCAN+rVV10": 0.78, "optB88-vdW": 0.92, "RPBE": 1.16}}, "top_above_the_free_molecule_eV": {"covered": {"rev-vdW-DF2": 0.02, "r²SCAN+rVV10": -0.19, "optB88-vdW": -0.05, "RPBE": 1.3, "range": "1.49 eV, 382% of their mean size (0.21 eV without RPBE)", "signs": "differ, but only by RPBE's"}, "clean": {"rev-vdW-DF2": -0.1, "r²SCAN+rVV10": -0.32, "optB88-vdW": -0.05, "RPBE": 1.14}}, "rise_of_the_top_from_the_clean_face_eV": {"rev-vdW-DF2": 0.12, "r²SCAN+rVV10": 0.14, "optB88-vdW": 0.0, "RPBE": 0.17, "range": "0.17 eV, 158% of their mean size (0.14 eV without RPBE)", "signs": "too near zero to tell"}, "rates": {"about": "By transition-state theory, at kT/h over the highest in free energy of the top and the two sides, with no tunnelling, diffusion or count of equivalent paths. Where two fragments meet, a constant is per site, and is to be multiplied by both coverages. The adsorbate's atoms vibrate harmonically on a rigid slab, with imaginary modes and those under 50 cm⁻¹ raised to that, which understates the entropy of what is loosely bound. They leave out the layer's own vibrations and the entropy of its arrangements. The products apart have no energy here, so no rise to them is counted.", "°C": [200, 300, 400], "forward": {"rev-vdW-DF2_zero_point_change_to_the_top_eV": -0.17, "rev-vdW-DF2_prefactor_over_the_top_at_300_°C_per_s": "1.3e+12", "log10_rate_constant_per_s": {"rev-vdW-DF2": [5.0, 6.3, 7.2], "r²SCAN+rVV10": [5.7, 6.8, 7.7], "optB88-vdW": [5.5, 6.7, 7.6], "RPBE": [1.4, 3.3, 4.7], "range": [4.3, 3.5, 3.0], "range_without_RPBE": [0.7, 0.5, 0.5]}}, "from_the_gas": {"about": "Of an ideal gas that is trapped at every collision, and then either leaves or takes this step, on 15 sites a nm². It assumes a free way to where the path begins, which may be a ready hole in the layer, so the real chance may be orders of magnitude lower.", "collisions_per_site_and_s_at_10_Pa": [10000.0, 9500.0, 8700.0], "log10_chance_per_collision_if_the_way_in_is_free": {"rev-vdW-DF2": [-3.5, -3.5, -3.5], "r²SCAN+rVV10": [-1.3, -1.7, -2.0], "optB88-vdW": [-2.7, -2.9, -3.0], "RPBE": [-17.1, -14.8, -13.1], "range": [15.8, 13.1, 11.1], "range_without_RPBE": [2.2, 1.8, 1.5]}}}, "in_rev-vdW-DF2": {"apart": {"CH3CH(CH3)OH*": "O to 1 Ru", "H*": "H to 3 Ru"}, "along_the_path": {"before": {"eV_against_the_top_on_the_structures_mesh": -0.82, "parting_C5–H6_Å": 1.11, "bonded": "O to 1 Ru"}, "top": {"eV_against_the_top_on_the_structures_mesh": 0.0, "parting_C5–H6_Å": 1.47, "bonded": "C to 1 Ru; H to 1 Ru; O to 1 Ru"}, "after": {"eV_against_the_top_on_the_structures_mesh": -0.89, "parting_C5–H6_Å": 2.57, "bonded": "C to 1 Ru; H to 3 Ru; O to 1 Ru"}}, "at_the_top": {"bonds_to_the_slab_Å": {"C5–Ru(s)": [2.41], "H6–Ru(s)": [1.65], "O11–Ru(s)": [2.29]}, "own_bonds_Å": {"C1–C5": 1.52, "C5–C7": 1.52, "C5–O11": 1.48}, "bader_charge_e": -0.12, "bader_charges_e": {"C1": 0.03, "C5": 0.29, "C7": 0.01, "O11": -1.01}, "work_function_eV": {"the_layer_alone": 4.05, "with_it": 3.69}, "wavenumbers_cm-1": "825i 68 84 98 123 234 243 258 310 391 429 518 531 565 704 880 916 984 1066 1079 1116 1270 1343 1359 1391 1408 1423 1432 1957 2845 2908 2942 2978 3004 3007 3299", "to_the_nearest_spectators_Å": ["H2–H(l) 2.65", "O11–H(l) 3.30"], "structure_Å": "C1 0.00 0.00 2.93; H2 0.53 0.73 2.30; H3 0.51 -0.03 3.91; H4 -1.03 0.36 3.07; C5 0.01 -1.38 2.30; H6 -1.21 -1.24 1.50; C7 -0.56 -2.45 3.22; H8 -1.61 -2.23 3.45; H9 0.01 -2.48 4.16; H10 -0.54 -3.44 2.73; O11 1.44 -1.68 2.10; H12 1.54 -2.66 2.03; Ru(s) -0.60 -1.45 -0.02; Ru(s) 2.05 -1.46 -0.10; H(l) 0.76 3.35 2.67; H(l) 3.75 0.67 1.87"}}, "notes": ["Some of the clean face's values are from a cell of another width.", "In RPBE the reactant lies above the free molecule at this structure, so barriers and rates from that state mean little there."], "doubts": ["The barrier to getting through the layer from the gas has no estimate here, and may be what limits this step."], "run_times": ["a search for a fragment's layers with the learned potential PET-MAD (212 atoms): 4,407 s on 16 vCPUs (AMD EPYC).", "anneals by molecular dynamics, and relaxations with a learned potential, and not DFT (132 atoms): 113 s on one shared H100.", "relaxations with a learned potential, and not DFT (132 atoms): 1 s on one shared H100.", "rev-vdW-DF2 relaxation of a slab in our DFT code, 4 runs (132 atoms): 158 to 423 s each on 16 vCPUs (AMD EPYC).", "a run of our DFT code that needed more memory (132 atoms): 815 s on 16 vCPUs (AMD EPYC).", "rev-vdW-DF2 single point on a slab in our DFT code, with a search for lower electronic states (132 atoms): 463 s on 32 vCPUs (AMD EPYC).", "a search for a fragment's poses with the learned potential PET-MAD (112 atoms): 652 s on 16 vCPUs (Intel Xeon).", "a search for a step's saddles with the learned potential PET-MAD, 2 runs (112 to 144 atoms): 1,329 to 3,435 s each on 16 vCPUs (Intel Xeon).", "a search for a fragment's poses among spectators with the learned potential PET-MAD (144 atoms): 1,086 s on 16 vCPUs (Intel Xeon).", "rev-vdW-DF2 search for a saddle and its ends in our DFT code, with the learned potential PET-MAD choosing the steps (144 atoms): 1,398 s on 16 vCPUs (AMD EPYC).", "r²SCAN+rVV10 single point on a slab in our DFT code, with a search for lower electronic states, 2 runs (132 to 144 atoms): 349 to 778 s each on 16 vCPUs (AMD EPYC, Intel Xeon).", "optB88-vdW single point on a slab in our DFT code, with a search for lower electronic states, 2 runs (132 to 144 atoms): 102 to 135 s each on 16 vCPUs (AMD EPYC).", "RPBE single point on a slab in our DFT code, with a search for lower electronic states, 2 runs (132 to 144 atoms): 103 to 230 s each on 16 vCPUs (AMD EPYC, Intel Xeon).", "rev-vdW-DF2 single point on a slab in our DFT code, with a search for lower electronic states, 2 runs (132 to 144 atoms): 83 to 1,177 s each on 16 vCPUs (AMD EPYC, Intel Xeon).", "rev-vdW-DF2 force constants of an adsorbate by finite differences in our DFT code, 2 runs (144 atoms): 1,221 to 2,260 s each on 16 vCPUs (AMD EPYC, Intel Xeon)."]}